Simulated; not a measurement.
{"formula": "AgTaS3", "space_group": "Cmcm", "property": "lattice thermal conductivity", "of": {"temperature_K": 300}, "method": {"name": "the phonons' Boltzmann equation with three-phonon, four-phonon and isotope scattering but none by electrons, and wave-like tunnelling between branches, on forces from r²SCAN", "program": "The DFT code, phono3py 4.13 and FourPhonon 1.3, with our own scripts for the force constants", "known_error": "In our test of r²SCAN near 300 K on 7 crystals with such strongly damped phonons, it was typically a factor of 1.4 from the measured value, and mostly too low. None of those was a metal or a magnet, or held hydrogen."}, "notes": ["The conductivity is a mean over directions, for the perfect lattice as it is at 0 K, whether or not that survives to this temperature.", "The force constants were fitted to the forces in 128 randomly displaced supercells, without the long-range forces of Born charges, which need a gap.", "In r²SCAN the crystal has no gap, or one of under 0.1 eV. Heat that electrons carry, which is most of a good metal's, is left out, and so is their scattering of phonons. In our test, InAs, InSb and black phosphorus, whose calculated gaps are under 0.1 eV, came within 13% of their measured conductivities. Cu, TiC and θ-TaN came within 15% of the lattice's part in published calculations that have that scattering, but W was 4 times as high. Al was about 2 to 3.5 times as high as published even without it. TiN, HfN, TaC and NbC, which were checked for their high values, were 4 to 9 times as high as published lattice parts.", "The strongest bonds set the cubic forces' share, which says little of a loosely held atom.", "The carriers' medians are weighted by the heat that each mode carries, and that of the free path needn't be the product of the other two. These medians follow whichever modes still carry the heat, so more scattering can raise them.", "The carriers' speed along a direction is only its part that way, and the figures that name no direction are of the mean.", "Branches are counted from the lowest at each wavevector.", "The phonons' mesh has 1,190 wavevectors, and a listed mode's share of the heat is that of all its equivalent wavevectors together. The modes nearest Γ also stand for the longer waves that the mesh misses, so their shares, and those of the lowest frequencies, depend on the mesh. The four-phonon rates are sampled at random, so the lifetime and share of a mode that is scattered mostly that way can be far off.", "Tunnelling between branches is in the conductivity, and is left out of the shares of the heat and of the medians.", "An element's sites are numbered in the order in which the structure lists them.", "The heat capacity and the diffusivity too are the vibrations' alone.", "The supercells' electrons are smeared by 0.2 eV, which weakens any anomaly that comes from the Fermi surface.", "Wavevectors q are in the reciprocal axes of the conventional cell. After ≡ comes the shortest equivalent one.", "The values leave out spin–orbit coupling.", "The remaining notes are on the crystal's structure and ground state.", "A real form can lie above another if it is made at high pressure or temperature. DFT can also misrank two forms, as r²SCAN puts rutile above anatase, and hcp Co above bcc.", "r²SCAN puts Cu's and Ag's filled d levels too high, so such a compound's gap is typically 0.6 to 1.1 eV too narrow, and can close."], "caution": "Some of these results are doubtful; see the notes after them.", "structure": {"cell": {"a": 3.387, "b": 14.137, "c": 7.781}, "sites": [["Ag", "4a", 0, 0, 0], ["Ta", "4c", 0, 0.2627, 0.25], ["S", "4c", 0, 0.8962, 0.25], ["S", "8f", 0, 0.3266, 0.5707]], "relaxed_in": "r²SCAN", "starting_structure": "a calculated one from the Materials Project"}, "values": {"conductivity_W_per_m_K": 4.4, "conductivity_by_axis_W_per_m_K": {"a": 5.5, "b": 1.3, "c": 6.2}, "isotopically_pure_conductivity_W_per_m_K": 4.4, "conductivity_in_100_nm_grains_W_per_m_K": 3.5, "conductivity_by_axis_within_one_100_nm_grain_W_per_m_K": {"a": 4.8, "b": 0.76, "c": 5.1}, "frequency_below_which_heat_is_carried_in_100_nm_grains_cm-1": {"50%": 106, "90%": 250}, "percent_of_heat_by_the_lowest_three_branches_in_100_nm_grains": 5, "lattice_thermal_diffusivity_mm2_per_s": 2.2, "isochoric_heat_capacity_MJ_per_m3_K": 2.0, "heat_carriers": {"median_free_path_nm": 14, "median_speed_km_per_s": 2.2, "median_lifetime_ps": 6.1, "percent_of_heat_capacity_that_carries_half_the_heat": 4.1}, "heat_carriers_along_the_best_direction": {"median_speed_km_per_s": 2.0, "median_lifetime_ps": 5.5, "percent_of_heat_capacity_that_carries_half_the_heat": 2.7}, "heat_carriers_along_the_worst_direction": {"median_speed_km_per_s": 1.2, "median_lifetime_ps": 17, "percent_of_heat_capacity_that_carries_half_the_heat": 0.07}, "frequency_below_which_heat_is_carried_cm-1": {"50%": 94, "90%": 237}, "percent_of_heat_by_frequency_cm-1": {"0 to 50": 15, "50 to 100": 39, "100 to 150": 25, "150 to 200": 3, "200 to 250": 9, "250 to 300": 6, "over 300": 3}, "percent_of_heat_by_branch": {"1": 7, "2": 5, "3": 1, "4": 1, "5": 9, "6": 14, "7 to 30": 62}, "modes_that_carry_the_most_heat": [{"branch": 2, "at": "q = (0, 1/5, 0)", "equivalent_wavevectors": 2, "frequency_cm-1": 12, "speed_km_per_s": 2.6, "lifetime_ps": 270, "percent_of_heat": 2.3}, {"branch": 1, "at": "q = (0, 0, 1/7)", "equivalent_wavevectors": 2, "frequency_cm-1": 16, "speed_km_per_s": 2.6, "lifetime_ps": 140, "percent_of_heat": 1.9}, {"branch": 1, "at": "q = (0, 1/5, 1/7)", "equivalent_wavevectors": 4, "frequency_cm-1": 18, "speed_km_per_s": 2.2, "lifetime_ps": 90, "percent_of_heat": 1.3}, {"branch": 2, "at": "q = (0, 1/5, 1/7)", "equivalent_wavevectors": 4, "frequency_cm-1": 18, "speed_km_per_s": 2.2, "lifetime_ps": 84, "percent_of_heat": 1.1}, {"branch": 2, "at": "q = (0, 0, 1/7)", "equivalent_wavevectors": 2, "frequency_cm-1": 17, "speed_km_per_s": 2.4, "lifetime_ps": 98, "percent_of_heat": 1.0}, {"branch": 7, "at": "q = (2/17, 1/5, 1/7)", "equivalent_wavevectors": 8, "frequency_cm-1": 72, "speed_km_per_s": 4.5, "lifetime_ps": 10, "percent_of_heat": 0.9}, {"branch": 7, "at": "q = (2/17, 1/5, 0)", "equivalent_wavevectors": 4, "frequency_cm-1": 66, "speed_km_per_s": 4.7, "lifetime_ps": 16, "percent_of_heat": 0.8}, {"branch": 1, "at": "q = (0, 1/5, 0)", "equivalent_wavevectors": 2, "frequency_cm-1": 6, "speed_km_per_s": 1.2, "lifetime_ps": 390, "percent_of_heat": 0.8}], "heat_capacity_weighted_anharmonic_linewidth_percent_of_frequency": 6.3, "that_linewidth_without_four_phonon_scattering_percent": 1.0, "cubic_forces_at_classical_thermal_displacements_percent_of_harmonic": 14, "four_phonon_percent_of_heat_carrying_phonons_scattering": 23, "tunnelling_percent_of_conductivity": 4}, "ground_state": {"method": "r²SCAN", "program": "dft", "energy_above_hull_meV_per_atom": 11, "magnetic_order": "none"}, "notes_on_the_results": {"notes": ["The conductivity would be 75% higher without four-phonon scattering, and unchanged in the relaxation-time approximation. The rise without four-phonon scattering is more than those collisions' share suggests, partly since it rests on modes with little other scattering, which are sampled coarsely.", "Our own correction for the longest sound waves, which phono3py's mesh samples poorly, gives 4% of the conductivity.", "The grains' walls are taken to scatter every phonon. The conductivity in grains includes 0.15 W/(m K) of tunnelling, which was calculated again with the walls' scattering added to the modes' widths. The values by axis within one grain include tunnelling.", "Tunnelling isn't calculated again for the mean values without four-phonon scattering and with one isotope of each element, but is held at 0.15 W/(m K).", "By the fitted force constants, the lowest optical mode at Γ is 28 cm⁻¹, moving the atoms mostly along a, with 100% of its kinetic energy on Ag; and the lowest mode of the waves that double the cell, at the zone-boundary point q = (1, 0, 0) ≡ (0, 1, 0), is 22 cm⁻¹, moving the atoms mostly along a, with 66% of its kinetic energy on Ta and 34% on S (23% on S2 and 11% on S1). Under 40 cm⁻¹ the fit can be off by tens of cm⁻¹, and can hide a weak instability. A mode can be low because its atoms are heavy, so these shares needn't show which atom is held most loosely.", "At 300 K its phonons are strongly damped. Heat then also shifts their frequencies, which is left out, and can change the value by a third or more.", "A separate calculation of its harmonic spectrum, by frozen waves, found no imaginary mode at its own wavevectors.", "The remaining notes are on the crystal's structure and ground state.", "The crystal's relaxation began in space group Cmc2_1 with 10 atoms in the primitive cell, and ended within 0.03 Å of the higher symmetry of space group Cmcm.", "The crystal lies 11 meV per atom above another structure of this formula, one from our own calculations in space group P-1."]}, "run_times": {"this_property": ["Drawing of randomly displaced supercells: 1 s on 4 vCPUs (AMD EPYC).", "r²SCAN single point, 132 runs: from 13 s (30 atoms, 3×3×3 k-mesh) to 64 s (50 atoms, 48 k-points) on 16 vCPUs (AMD EPYC), summing to 58 min.", "phono3py and FourPhonon, phonon Boltzmann transport with three-phonon scattering and randomly sampled four-phonon processes, after a fit of force constants to given forces (10 atoms, 1,190 three-phonon q-points): 5.0 min on 16 vCPUs (Intel Xeon).", "Together these used 17 vCPU-hours."]}}